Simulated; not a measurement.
{"formula": "Ba2SrWO6", "space_group": "Fm-3m", "property": "refractive index and optical absorption", "method": {"name": "r²SCAN by independent particles, moved to HSE06's gap, without excitons, local fields, phonons or spin–orbit coupling", "program": "dft", "known_error": "In our tests on 54 crystals with direct gaps over 1.2 eV, it missed the refractive index measured below the gap by 3% on average, while Abbe numbers were about a quarter too high, and absorption near the edge was often only half the measured."}, "notes": ["If p, d or f levels of W form a band edge, spin–orbit coupling mixes them, which can brighten a weak or forbidden transition, though not one that parity forbids.", "The onsets share the error of HSE06's gap. In our tests on 35 oxides of early transition metals to which it gave over 4 eV, HSE06's gap was always wider than the measured one, mostly an edge of absorption, by 1.0 eV on average.", "The remaining notes are on the crystal's structure and ground state.", "In a wide-gap oxide of Ti, V, Nb, Ta, Mo or W, the gap in r²SCAN is typically 0 to 15% below the measured edge of absorption, by our tests."], "structure": {"cell": {"a": 8.611}, "sites": [["Ba", "8c", 0.25, 0.25, 0.25], ["Sr", "4a", 0, 0, 0], ["W", "4b", 0.5, 0.5, 0.5], ["O", "24e", 0.2769, 0, 0]], "relaxed_in": "r²SCAN", "starting_structure": "a calculated one from the Materials Project"}, "values": {"refractive_index_at_long_wavelengths": 2.02, "electronic_permittivity": 4.09, "refractive_index_at_589_nm": 2.07, "abbe_number": 28, "onset_of_direct_absorption_at_1_per_μm_eV": 4.65, "onset_above_band_gap_eV": 0.41, "onset_of_direct_absorption_at_10_per_μm_eV": 4.91, "direct_absorption_at_589_nm_per_μm": 0, "efficiency_of_an_ideal_solar_cell_0.5_μm_thick_by_direct_absorption_percent": 0.0}, "ground_state": {"method": "r²SCAN", "program": "dft", "energy_above_hull_meV_per_atom": 23, "magnetic_order": "none"}, "notes_on_the_results": {"notes": ["Every transition is moved up by 0.98 eV, which makes the least direct gap 4.29 eV, as in HSE06. The band gap in HSE06 is 4.24 eV, and without phonons nothing is absorbed between the two.", "The transition across r²SCAN's least direct gap, at X, is forbidden or nearly so: its Kane energy 2|p|²/m is under 0.01 eV. The first transition at that point whose mean Kane energy is 1 eV or more lies 1.01 eV higher.", "Direct absorption that is under 1 per μm, but can still matter in a thick piece, begins at the least direct gap of 4.29 eV.", "Up to 11 eV, the mean ε₂, smoothed by 0.1 eV, has peaks of 8.2 at 5.9 eV and 4.9 at 8.4 eV.", "The remaining notes are on the crystal's structure and ground state.", "The crystal lies 23 meV per atom above another structure of this formula, one from the Materials Project in space group C2/m."]}, "run_times": {"this_property": ["HSE06 single point with band energies (10 atoms, 3×3×3 k-mesh, bands at 3 k-points): 15 s on 16 vCPUs (Intel Xeon).", "r²SCAN single point with independent-particle optics (10 atoms, 5×5×5 k-mesh, 94 bands, k·p interpolation between the k-points): 27 s on 4 vCPUs (Intel Xeon).", "r²SCAN single point with independent-particle optics (10 atoms, 5×5×5 k-mesh, 1 k-point for the optics, 38 empty bands): 9 s on 4 vCPUs (Intel Xeon).", "Together these used 6.4 vCPU-minutes."]}}